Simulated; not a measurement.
{"formula": "Sr2TiRh4As3", "space_group": "P-4m2", "property": "optical response and colour of a metal", "method": {"name": "r²SCAN", "program": "dft", "known_error": "In our tests on 21 metals, its reflectance near 633 nm missed the measured one by 4 percentage points in the median, but by 19 to 28 in copper, TiN and AuAl₂, and in an earlier test by 38 in VN."}, "notes": ["The spectrum is that of independent particles, without local fields or spin–orbit coupling. The free electrons' damping isn't calculated, but taken as 0.1 eV. The transitions between bands are smeared by 0.1 eV, and their lifetimes, which would smooth peaks and dips, are left out.", "A reflectance is a flat surface's at normal incidence, and the colour is that of its mirror reflection in daylight. They and ε are means over polarisations. The film is free-standing and has that mean ε, and the sunlight is AM1.5G. The sphere is far smaller than the wavelength, and a value for a range is a mean over photon energy.", "The lowest plasmon is taken as the first energy at which ε₁ rises through zero with an ε₂ under 2, or under 5 if that zero is sharp. The strongest peak of energy loss can lie far higher. Over 8 eV ε₁ often grazes zero, so the plasmon can be many eV wide, and another zero could have counted. Its energy hasn't been tested against measurement."], "structure": {"cell": {"a": 4.147, "c": 10.791}, "sites": [["Sr", "2g", 0, 0.5, 0.2555], ["Ti", "1a", 0, 0, 0], ["Rh", "1c", 0.5, 0.5, 0.5], ["Rh", "1d", 0, 0, 0.5], ["Rh", "2g", 0, 0.5, 0.8656], ["As", "1b", 0.5, 0.5, 0], ["As", "2g", 0, 0.5, 0.6317]], "relaxed_in": "r²SCAN", "starting_structure": "a calculated one from the Alexandria database"}, "values": {"unscreened_plasma_energy_of_free_electrons_eV": 2.51, "least_unscreened_plasma_energy_over_polarisations_eV": 1.87, "polarisation_of_plasmon_and_onset": "across c", "lowest_plasmon_eV": 14.86, "interband_onset_eV": null, "reflectance_percent": {"450 nm": 46, "550 nm": 48, "633 nm": 48, "650 nm": 49}, "permittivity_at_633_nm": {"ε1": 4.8, "ε2": 16}, "interband_ε2": {"0.5 eV": 53, "0.75 eV": 26, "1 eV": 24, "1.25 eV": 20, "1.5 eV": 15, "2 eV": 16, "3 eV": 13, "5 eV": 6.9}, "colour_CIELAB": {"L*": 75, "a*": -1, "b*": 2, "C*": 3}, "sunlight_absorbed_by_an_opaque_piece_percent": 50, "daylight_through_a_10_nm_film_percent": 28, "width_of_hyperbolic_range_eV": 0.0, "absorption_of_a_small_sphere_in_water_um2_per_um3": {"400 to 700 nm": 15, "700 to 1350 nm": 6.2}, "mean_interband_ε2_from_800_to_2500_nm": 24}, "ground_state": {"method": "r²SCAN", "program": "dft", "energy_above_hull_meV_per_atom": 85, "magnetic_order": "none"}, "notes_on_the_results": {"notes": ["The free electrons' plasma energy is 2.51 eV (2.8 across c and 1.9 along c). The plasmon is given for light polarised across c, where the crystal conducts best. That polarisation's ε₁ first rises through zero at 1.03 eV, but with an ε₂ of 15 that is too damped to count as a plasmon. The lowest zero that is sharp, or has little loss, is the plasmon at 14.86 eV.", "For light polarised across c, the ε₂ of the transitions between bands is already over 1 at 0.3 eV, the lowest energy that is looked at, so no onset is given. A clear window, in which it stays under 1 just above the plasmon, is looked for only where the plasmon lies under 5 eV.", "At 633 nm, by axis, ε is 9.5 + 15i across c and −4.7 + 18i along c. Depending on the polarisation, it reflects 43% across c and 57% along c, a contrast of 14 points.", "The absorption of a small sphere of it in water has no strong, clear peak between 0.5 and 5 eV, but rises to 63 μm² per μm³ by 5 eV. The sphere's plasmon needs ε₁ near −3.5 and a small ε₂.", "From 3.66 eV to 5.09 eV, ε₁ is negative for one polarisation and positive for another, and that is the widest of several such stretches. But to count as hyperbolic it has to be larger in size than ε₂ in both, and no such range is 0.05 eV wide. Within that stretch it comes nearest at 3.78 eV, where ε is −2.3 + 12i across c and 1.5 + 7.9i along c."]}, "run_times": {"this_property": ["r²SCAN single point with independent-particle optics (10 atoms, 324 k-points, 162-point k-mesh for the optics, 164 bands, k·p interpolation between the k-points): 3.4 min on 4 vCPUs (Intel Xeon)."]}}